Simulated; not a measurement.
{"formula": "Pd5GeSb", "space_group": "P4/mmm", "property": "orbital make-up of the electronic states", "method": {"name": "r²SCAN, with Löwdin's projections of the states", "program": "our DFT code", "known_error": "In our tests on 61 crystals, our DFT code and VASP agreed within 0.05 eV on a centre and 1 point on a share nine times in ten, but another choice of orbitals often changes a share by 10 to 60% of itself, and typically moves a centre by 0.1 eV, or by 0.3 for an early metal's d and 0.7 for a metal's p."}, "notes": ["Our DFT code projects the states on free atoms' orbitals, made orthogonal by Löwdin's method, and our own script averages over energy, so counts and shares are approximate.", "A shell's centre is the mean energy of the middle 80% of its filled states, over all its element's atoms, and its marks are the means around their 10% and 90% points. Its count includes its share of the bonds, so a formally empty shell has one too.", "Energies are from the Fermi level, and states are counted down to −12 eV, or −17 for Ge 4s, Ge 4p, Sb 5s and Sb 5p. A shell may have gaps between its marks, so its centre is a mean and needn't be a level. Weight in a distant band can pull a mark far out, and the centre too.", "Densities of states are of both spins, and are converged to about 5%, except beside narrow peaks and in dips. Those at the Fermi level are averaged over about 0.1 eV, so beside a steep edge they take in its tail.", "The rest of the states lies in shells that aren't named, such as most elements' outer s, or in no orbital, as between the atoms. Most metals' empty p shells aren't projected on, so their neighbours' counts and shares take in part of that weight.", "These states are calculated without spin–orbit coupling, which would split Sb 5p."], "values": {"filled_shells": {"Pd 4d": {"electrons_per_atom": 9.3, "centre_eV": -3.28, "lower_mark_eV": -5.3, "upper_mark_eV": -1.6}, "Ge 4s": {"electrons_per_atom": 1.4, "centre_eV": -9.82, "lower_mark_eV": -10.6, "upper_mark_eV": -4.0}, "Ge 4p": {"electrons_per_atom": 2.8, "centre_eV": -4.22, "lower_mark_eV": -6.2, "upper_mark_eV": -1.2}, "Sb 5s": {"electrons_per_atom": 1.6, "centre_eV": -10.13, "lower_mark_eV": -11.6, "upper_mark_eV": -2.2}, "Sb 5p": {"electrons_per_atom": 3.2, "centre_eV": -4.71, "lower_mark_eV": -6.5, "upper_mark_eV": -0.8}}, "states_at_the_fermi_level_per_eV_per_atom": 0.38, "mean_states_per_eV_per_atom_in_ranges_from_the_fermi_level": {"−1.5 to 0 eV": 0.52, "−0.3 to 0 eV": 0.31, "0 to 0.3 eV": 0.39, "0 to 1.5 eV": 0.39}, "shares_at_the_fermi_level_percent": {"Pd 4d": 51, "Sb 5p": 28, "Ge 4p": 6, "Ge 4s": 4, "Sb 5s": 2, "the rest": 10}, "states_at_the_fermi_level_per_eV_per_atom_of_its_element": {"Pd 4d": 0.27, "Ge 4s": 0.093, "Ge 4p": 0.15, "Sb 5s": 0.047, "Sb 5p": 0.74}}, "structure": {"cell": {"a": 4.022, "c": 7.025}, "sites": [["Pd", "1a", 0, 0, 0], ["Pd", "4i", 0, 0.5, 0.2884], ["Ge", "1b", 0, 0, 0.5], ["Sb", "1c", 0.5, 0.5, 0]], "relaxed_in": "r²SCAN", "starting_structure": "a calculated one, made by putting other elements into a structure from the Materials Project or the Crystallography Open Database and relaxing it with the learned potential PET-OMat"}, "ground_state": {"method": "r²SCAN", "program": "our DFT code", "energy_above_hull_meV_per_atom": 17, "magnetic_order": "none"}, "notes_on_the_results": {"notes": ["Within 1.5 eV of the Fermi level the density of states, per eV and atom and averaged over about 0.1 eV, is highest (1.23) at −1.40 eV. Within 1.5 eV of the Fermi level it is lowest (0.18) at −0.60 eV."]}, "run_times": {"this_property": ["Our DFT code, r²SCAN single point with density of states (7 atoms, 405 k-points, 2,560-point k-mesh for the density of states): 39 s on 4 vCPUs (AMD EPYC)."]}}